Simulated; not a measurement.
{"formula": "InBr", "space_group": "I4_1/amd", "property": "Bader charges", "method": {"name": "r²SCAN+rVV10, with Bader's analysis of the density", "program": "our DFT code", "known_error": "In our tests on over 100 crystals, our DFT code's and VASP's mean charges of an element differed by 0.01 e in the median, and by about 0.3 e at most, in perchlorates, where our DFT code's match a calculation with all the electrons."}, "notes": ["A Bader charge is not an oxidation state: in a salt it's usually smaller, and in an alloy it also counts how the atoms share the space.", "Our own script averages the atoms' charges, and gives any maximum of the density on a bond between two like atoms of a non-metal or metalloid to those atoms.", "The remaining notes are on the crystal's structure and ground state.", "The gap of a halide in r²SCAN+rVV10 is typically 25 to 35% too narrow, by our tests."], "values": {"mean_charges_e": {"In": 0.69, "Br": -0.69}, "mean_basin_volumes_Å3": {"In": 27.3, "Br": 35.1}}, "structure": {"origin_choice": 2, "cell": {"a": 4.516, "c": 24.469}, "sites": [["In", "8e", 0, 0.25, 0.0523], ["Br", "8e", 0, 0.25, 0.1742]], "relaxed_in": "r²SCAN+rVV10", "starting_structure": "a calculated one from the Alexandria database"}, "ground_state": {"method": "r²SCAN+rVV10", "program": "our DFT code", "energy_above_hull_meV_per_atom": 0, "magnetic_order": "none"}, "notes_on_the_results": {"notes": ["The remaining notes are on the crystal's structure and ground state.", "The crystal's relaxation began in space group C2/c with 8 atoms in the primitive cell, and ended within 0.03 Å of the higher symmetry of space group I4_1/amd."]}, "run_times": {"this_property": ["Our DFT code, r²SCAN+rVV10 single point with Bader charges (8 atoms, 147 k-points): 36 s on 4 vCPUs (Intel Xeon)."]}}